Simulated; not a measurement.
{"step": "HCl* → Cl* + H*", "covered_by": "Cl*, 8 in the cell, or 5.5 a nm²", "face": "θ-CuAl₂(001)", "about": "Part of a network of reactions for the thermal atomic layer deposition of CuAl2 on itself. The slab was cut from the crystal at rev-vdW-DF2's lattice (a = 6.044, c = 4.870 Å), and is 7.1 Å thick, with its lowest 55% of atoms held and Al outermost. In rev-vdW-DF2 it had the lowest surface energy of 29 endings of 9 low-index faces that aren't polar, each in its smallest cell, at chemical potentials midway between those of the film's equilibria with its two neighbouring solids. In rev-vdW-DF2's tests of this slab with Cl, CO and an adatom, a finer k-mesh than the energies' moved an energy of adsorption by up to 0.07 eV (5.8%), a wider cell (where the site was the same) by 0.02 eV (1.8%), and more held layers by 0.10 eV (8.0%), where the percentages are of those energies' mean size. The film is taken to be this form of the crystal, though it may grow in another, or be amorphous.", "method": "Plane-wave PAW DFT in our DFT code. rev-vdW-DF2 made the structures and vibrations, from starts that learned potentials proposed, and r²SCAN+rVV10, optB88-vdW and RPBE are single points on those structures. optB88-vdW is close kin to rev-vdW-DF2, so their agreement shows little. RPBE has no dispersion, so it binds large fragments too weakly, to the slab and to each other. A star marks what is adsorbed. Energies are electronic, with no zero-point energy unless they say so. PET-MAD ran with D3 dispersion. The slab is Al64Cu24, with its lowest 48 atoms held, in a cell of 1.46 nm² by 22.5 Å, with a dipole correction. Its k-mesh is 3×3 for structures and 3×3 for energies, which are extrapolated from a Gaussian smearing of 0.2 eV. Each energy had a search for lower electronic states. rev-vdW-DF2's also tested for a magnet, and the other methods have spin only where it found one. In a bond or a structure the slab's atoms are marked (s) and the layer's (l), and z is from the slab's highest atom under the layer alone. Atoms count as bonded within 1.22 times the sum of their covalent radii plus 0.1 Å, and hollows of different stacking aren't told apart. Wavenumbers are with the slab held still, so by the reduced mass the stretch of a bond to one of its atoms is too low, by up to about half where that atom is much the lighter. The layer is held still too, so the stretch of a heavy atom's bond to one of its light atoms can be several times too low. The layer's copies are spectators, and whatever the equation names is added to them. Every structure has that same count, which stay whole on the slab but are arranged anew, and its energy is taken against the layer alone, as its own search arranged it, which needn't be the lowest way. What is added can squeeze the spectators into the rest of a small cell, which can cost more than on a wide face at this coverage. Only a metal atom that is added, bare or in a complex, may bond to spectators, and not if one of its ligands is their like. Any other bond to one counts as another species, and so as another step. Whether such a layer would form, or last at a process's temperature, isn't tested here. Each reactant and product is at its lowest found, in a cell of its own with the whole layer.", "the_layer_alone_in_rev-vdW-DF2": {"copies_by_their_bonds": {"Cl to 2 Al": 4, "Cl to 1 Al": 4}}, "search": "The learned potential PET-MAD began 18 scans and 40 guesses with the bonds half made, tried tops in 64 further arrangements of the spectators, and refined the lowest. DFT tried 3 of its lowest paths, and a lower one may exist. Moves between sites, of the spectators too, are taken to be faster than the step.", "known_errors": ["Against 15 barriers of small molecules on Ru, Rh, Ir and NiAl, derived from measurements (three are those of functionals that match molecular beams, one of them RPBE), the mean absolute error was 0.41 eV (46% of the mean size) in rev-vdW-DF2, 0.50 (55%) in r²SCAN+rVV10, 0.35 (39%) in optB88-vdW and 0.16 (18%) in RPBE. On average rev-vdW-DF2 put the 7 from the gas 0.56 eV (77%) too low, the 5 splittings on the surface 0.29 eV (31%) too low and the 3 recombinations 0.28 eV (22%) too high. In rev-vdW-DF2, 29 differences between them of over 0.2 eV (0.87 on average) were 58% off, and 86% had the right sign. So rev-vdW-DF2 missed our pass mark (0.2 eV and 25%, with differences under 50% off and 85% right in sign). RPBE met it. Trends between faces are barely tested. No measured case had a halogen, a precursor or a large ligand, or was on Mo or a silicide.", "That check is of clean faces. Among spectators only two values were checked, water's binding among O on Ru and CO's barrier to burning among O on Rh (with 0.44 of a layer, against the measured 0.5), and the mean absolute error was 0.18 eV (20% of the mean size) in rev-vdW-DF2, 0.33 (37%) in r²SCAN+rVV10, 0.18 (21%) in optB88-vdW and 0.27 (30%) in RPBE. These are too few for a pass.", "A lower arrangement may exist. A fragment that is no step's reactant has seldom had such a start.", "Of 161 random states and tops on covered faces, a search twice as long from another seed found one lower by over 0.1 eV for 29 (18%), by 1.12 eV at most, and only a higher one for 25. It found one for 1 of the 2 that had none.", "In 14 random cases with no spin in the narrower cells, VASP's r²SCAN+rVV10 gave the saddles' heights over their two ends within 0.008 eV of this program's on average (1.0% of their mean size), and 0.04 eV at worst."], "outcome": "The top is a saddle that was converged on DFT's forces, with a negative curvature along its mode. DFT relaxations from its two sides gave the structures before and after it. Those could stop at 0.05 eV/Å, so either may be a shelf and no true minimum.", "top_above_the_reactants_eV": {"covered": {"rev-vdW-DF2": 0.36, "r²SCAN+rVV10": 0.57, "optB88-vdW": 0.36, "RPBE": 0.51, "range": "0.21 eV, 47% of their mean size (0.21 eV without RPBE)"}}, "top_above_the_free_molecule_eV": {"covered": {"rev-vdW-DF2": 0.0, "r²SCAN+rVV10": 0.19, "optB88-vdW": -0.04, "RPBE": 0.55, "range": "0.59 eV, 303% of their mean size (0.23 eV without RPBE)", "signs": "differ"}, "clean": {"rev-vdW-DF2": -0.17, "r²SCAN+rVV10": -0.18, "optB88-vdW": -0.18, "RPBE": 0.1}}, "top_above_the_products_eV": {"covered": {"rev-vdW-DF2": 1.19, "r²SCAN+rVV10": 1.51, "optB88-vdW": 1.23, "RPBE": 1.09, "range": "0.42 eV, 33% of their mean size (0.32 eV without RPBE)"}, "clean": {"rev-vdW-DF2": 1.54, "r²SCAN+rVV10": 1.53, "optB88-vdW": 1.69, "RPBE": 1.51}}, "reaction_energy_eV": {"covered": {"rev-vdW-DF2": -0.84, "r²SCAN+rVV10": -0.94, "optB88-vdW": -0.88, "RPBE": -0.58, "range": "0.36 eV, 44% of their mean size (0.10 eV without RPBE)", "signs": "agree"}}, "rise_of_the_top_from_the_clean_face_eV": {"rev-vdW-DF2": 0.17, "r²SCAN+rVV10": 0.37, "optB88-vdW": 0.14, "RPBE": 0.45, "range": "0.31 eV, 110% of their mean size (0.23 eV without RPBE)", "signs": "agree"}, "rates": {"about": "By transition-state theory, at kT/h over the highest in free energy of the top and the two sides, with no tunnelling, diffusion or count of equivalent paths. Where two fragments meet, a constant is per site, and is to be multiplied by both coverages. The adsorbate's atoms vibrate harmonically on a rigid slab, with imaginary modes and those under 50 cm⁻¹ raised to that, which understates the entropy of what is loosely bound. They leave out the layer's own vibrations and the entropy of its arrangements.", "°C": [200, 300, 400], "forward": {"rev-vdW-DF2_zero_point_change_to_the_top_eV": -0.06, "rev-vdW-DF2_prefactor_over_the_top_at_300_°C_per_s": "7.4e+11", "log10_rate_constant_per_s": {"rev-vdW-DF2": [8.7, 9.3, 9.6], "r²SCAN+rVV10": [6.4, 7.3, 8.0], "optB88-vdW": [8.7, 9.2, 9.6], "RPBE": [7.1, 7.9, 8.5], "range": [2.3, 2.0, 1.6], "range_without_RPBE": [2.3, 2.0, 1.6]}}, "backward": {"rev-vdW-DF2_zero_point_change_to_the_top_eV": -0.06, "rev-vdW-DF2_prefactor_over_the_top_at_300_°C_per_s": "8.7e+12", "log10_rate_constant_per_s": {"rev-vdW-DF2": [0.8, 3.0, 4.5], "r²SCAN+rVV10": [-2.6, 0.1, 2.1], "optB88-vdW": [0.3, 2.6, 4.2], "RPBE": [1.9, 3.9, 5.3], "range": [4.5, 3.8, 3.2], "range_without_RPBE": [3.4, 2.9, 2.4]}}, "from_the_gas": {"about": "Of an ideal gas that is trapped at every collision, and then either leaves or takes this step, on 15 sites a nm². It assumes a free way to where the path begins, which may be a ready hole in the layer, so the real chance may be orders of magnitude lower.", "collisions_per_site_and_s_at_10_Pa": [13000.0, 12000.0, 11000.0], "log10_chance_per_collision_if_the_way_in_is_free": {"rev-vdW-DF2": [-2.5, -2.4, -2.4], "r²SCAN+rVV10": [-4.5, -4.1, -3.8], "optB88-vdW": [-2.0, -2.1, -2.1], "RPBE": [-8.3, -7.3, -6.5], "range": [6.3, 5.2, 4.4], "range_without_RPBE": [2.5, 2.0, 1.7]}}}, "in_rev-vdW-DF2": {"apart": {"HCl*": "it lies clear of the slab", "Cl*": "Cl to 2 Al", "H*": "H to 2 Al"}, "along_the_path": {"before": {"eV_against_the_top_on_the_structures_mesh": -0.28, "parting_Cl1–H2_Å": 1.41, "bonded": "Cl to 1 Al"}, "top": {"eV_against_the_top_on_the_structures_mesh": 0.0, "parting_Cl1–H2_Å": 1.41, "bonded": "Cl to 1 Al"}, "after": {"eV_against_the_top_on_the_structures_mesh": -1.15, "parting_Cl1–H2_Å": 2.72, "bonded": "Cl to 1 Al; H to 2 Al"}}, "at_the_top": {"bonds_to_the_slab_Å": {"Cl1–Al(s)": [2.56]}, "own_bonds_Å": {"Cl1–H2": 1.41}, "bader_charge_e": -0.27, "bader_charges_e": {"Cl1": -0.43, "H2": 0.16}, "work_function_eV": {"the_layer_alone": 5.16, "with_it": 5.12}, "wavenumbers_cm-1": "139i 82 119 450 511 1415", "to_the_nearest_spectators_Å": ["Cl1–Cl(l) 3.36", "H2–Cl(l) 3.39", "Cl1–Cl(l) 3.49"], "structure_Å": "Cl1 0.00 0.00 2.12; H2 0.85 0.84 1.37; Al(s) -0.30 -0.80 -0.29; Cl(l) -3.01 -1.43 1.74; Cl(l) 3.21 3.17 2.10; Cl(l) 3.45 -0.52 1.94"}}, "doubts": ["The barrier to getting through the layer from the gas has no estimate here, and may be what limits this step."], "notes_on_the_results": {"doubts": ["In rev-vdW-DF2 1 of 5 starts of HCl* didn't stay as they were. The lowest of those bonded to a spectator, or changed or pushed off one, 0.03 eV above the given state."]}, "run_times": ["a search for a fragment's layers with the learned potential PET-MAD (108 atoms): 1,717 s on 16 vCPUs (AMD EPYC).", "anneals by molecular dynamics, and relaxations with a learned potential, and not DFT (96 atoms): 93 s on one shared H100.", "relaxations with a learned potential, and not DFT (96 atoms): 1 s on one shared H100.", "rev-vdW-DF2 relaxation of a slab in our DFT code, 5 runs (96 atoms): 121 to 203 s each on 16 vCPUs (AMD EPYC).", "rev-vdW-DF2 single point on a slab in our DFT code, with a search for lower electronic states, 3 runs (96 to 98 atoms): 35 to 260 s each on 16 vCPUs (AMD EPYC).", "a search for a fragment's poses with the learned potential PET-MAD (90 atoms): 211 s on 16 vCPUs (AMD EPYC).", "a search for a step's saddles with the learned potential PET-MAD, 2 runs (90 to 98 atoms): 709 to 2,364 s each on 16 vCPUs (AMD EPYC).", "a search for a fragment's poses among spectators with the learned potential PET-MAD (98 atoms): 250 s on 16 vCPUs (Intel Xeon).", "rev-vdW-DF2 search for a saddle and its ends in our DFT code, with the learned potential PET-MAD choosing the steps (98 atoms): 830 s on 16 vCPUs (AMD EPYC).", "r²SCAN+rVV10 single point on a slab in our DFT code, with a search for lower electronic states, 2 runs (96 to 98 atoms): 163 to 256 s each on 16 vCPUs (AMD EPYC, Intel Xeon).", "optB88-vdW single point on a slab in our DFT code, with a search for lower electronic states, 2 runs (96 to 98 atoms): 49 to 50 s each on 16 vCPUs (AMD EPYC).", "RPBE single point on a slab in our DFT code, with a search for lower electronic states, 2 runs (96 to 98 atoms): 40 to 73 s each on 16 vCPUs (AMD EPYC, Intel Xeon).", "rev-vdW-DF2 force constants of an adsorbate by finite differences in our DFT code (98 atoms): 290 s on 16 vCPUs (AMD EPYC)."]}